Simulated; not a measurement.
{"formula": "C16H20Cl2N4O4", "space_group": "C2", "property": "refractive index and optical absorption", "method": {"name": "r²SCAN+rVV10 by independent particles, moved to HSE06's gap, without excitons, local fields, phonons or spin–orbit coupling", "program": "dft", "known_error": "In our tests on three crystals of molecules or rare-gas atoms the refractive index was 6 to 9% too high, partly because their relaxed cells are denser than the measured ones."}, "notes": ["Local fields, which are strong in a molecule or a molecular ion, would lower the index most along its bonds, and can halve the birefringence, though they hardly changed a carbonate's.", "The onsets rest on HSE06's gap, which is too narrow in such crystals, and leave out excitons, which lower a real edge and so take back much of that error, or reverse it. In our two tests, that gap lay 0.3 and 0.4 eV above the measured edge of absorption.", "Coordinates of k are in the reciprocal axes of the conventional cell.", "The remaining notes are on the crystal's structure and ground state.", "In a crystal of molecules, the gap in r²SCAN+rVV10 was typically 35 to 45% narrower than by G₀W₀ in our tests."], "values": {"refractive_index_at_long_wavelengths": 1.76, "electronic_permittivity": 3.09, "refractive_index_at_589_nm": 1.8, "refractive_index_at_589_nm_by_polarisation": {"along a": 1.57, "along b": 1.83, "perpendicular to the ab plane": 1.98}, "birefringence_at_long_wavelengths": 0.349, "birefringence_at_589_nm": 0.405, "abbe_number": 22, "onset_of_direct_absorption_at_1_per_μm_eV": 4.62, "onset_above_band_gap_eV": 0.1, "onset_of_direct_absorption_at_10_per_μm_eV": 4.62, "direct_absorption_at_589_nm_per_μm": 0, "efficiency_of_an_ideal_solar_cell_0.5_μm_thick_by_direct_absorption_percent": 0.0}, "structure": {"cell": {"a": 12.986, "b": 7.414, "c": 9.433, "beta": 104.64}, "sites": [["C", "4c", 0.0607, 0, 0.0337], ["C", "4c", 0.0838, 0.9925, 0.1976], ["C", "4c", 0.1194, 0.8756, 0.4199], ["C", "4c", 0.1197, 0.064, 0.433], ["C", "4c", 0.1405, 0.7627, 0.5413], ["C", "4c", 0.1417, 0.1469, 0.5697], ["C", "4c", 0.163, 0.8453, 0.6772], ["C", "4c", 0.1637, 0.034, 0.6909], ["H", "4c", -0.0023, 0.4782, 0.145], ["H", "4c", 0.0952, 0.1245, 0.0017], ["H", "4c", 0.0899, 0.7106, 0.2262], ["H", "4c", 0.0933, 0.2655, 0.2594], ["H", "4c", 0.1064, 0.476, 0.0985], ["H", "4c", 0.1395, 0.6174, 0.5295], ["H", "4c", 0.142, 0.2921, 0.5828], ["H", "4c", 0.178, 0.8514, 0.0096], ["H", "4c", 0.1791, 0.762, 0.7746], ["H", "4c", 0.182, 0.0944, 0.799], ["O", "4c", 0.0757, 0.4815, 0.1839], ["O", "4c", 0.0999, 0.8436, 0.9826], ["N", "4c", 0.097, 0.8383, 0.2722], ["N", "4c", 0.097, 0.131, 0.2912], ["Cl", "4c", 0.1655, 0.4308, 0.911]], "relaxed_in": "r²SCAN+rVV10", "starting_structure": "a measured one from the Crystallography Open Database"}, "ground_state": {"method": "r²SCAN+rVV10", "program": "dft", "energy_above_hull_meV_per_atom": 168, "magnetic_order": "none"}, "notes_on_the_results": {"notes": ["Every transition is moved up by 0.77 eV, which makes the least direct gap 4.62 eV, as in HSE06. The band gap in HSE06 is 4.51 eV, and without phonons nothing is absorbed between the two.", "The transition across r²SCAN+rVV10's least direct gap, at the zone-boundary point k = (0, 0, 0.5), is allowed: its Kane energy 2|p|²/m is 2.55 eV, as a mean over polarisations.", "The polarisations' onsets lie close together: their spread, from where one reaches 1 per μm to where all do, is 0.04 eV.", "Up to 12 eV, the mean ε₂, smoothed by 0.1 eV, has 5 peaks, of which the lowest in energy and the most prominent are 4.6 at 4.7 eV, 2.7 at 5.2 eV, 3.5 at 6.4 eV and 2.1 at 9.1 eV."]}, "run_times": {"this_property": ["HSE06 single point with band energies (46 atoms, 18 k-points, bands at 5 k-points): 36 s on 16 vCPUs (Intel Xeon).", "r²SCAN+rVV10 single point with independent-particle optics (46 atoms, 48 k-points, 24-point k-mesh for the optics, 180 bands, k·p interpolation between the k-points): 37 s on 16 vCPUs (AMD EPYC).", "r²SCAN+rVV10 single point with independent-particle optics (46 atoms, 48 k-points, 1 k-point for the optics, 69 empty bands): 25 s on 16 vCPUs (AMD EPYC).", "Together these used 26 vCPU-minutes."]}}